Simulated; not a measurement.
{"formula": "TiNi4Pt", "space_group": "P6/mmm", "property": "altermagnetism and spin splitting", "method": {"name": "r²SCAN", "program": "dft", "known_error": "Its classing of a given order agreed with a second analysis for all 137 antiferromagnets in our tests, so it is as sure as the calculated order and structure."}, "notes": ["The values leave out spin–orbit coupling."], "caution": "The crystal's structure or ground state is in some doubt; see the notes after the results.", "structure": {"cell": {"a": 4.055, "c": 5.085}, "sites": [["Ti", "1a", 0, 0, 0], ["Ni", "4h", "1/3", "2/3", 0.2529], ["Pt", "1b", 0, 0, 0.5]], "relaxed_in": "r²SCAN", "starting_structure": "a calculated one from the Alexandria database"}, "values": {"is_altermagnet": false, "largest_spin_moment_within_a_sphere_μB": 0.5}, "ground_state": {"method": "r²SCAN", "program": "dft", "energy_above_hull_meV_per_atom": 100, "magnetic_order": "antiferromagnetic", "kind_of_order_is_decided_in_this_method": false}, "notes_on_the_results": {"notes": ["In the calculated order, spins are parallel out to 2.34 Å, and opposed in all of the Ni–Ni pairs at 2.51 Å and in all at 2.57 Å. The real crystal's pattern can be another.", "It isn't an altermagnet, since an inversion takes one spin's atoms to the other's, which makes the two spins' bands the same at every k-point. None of the orders that were searched is one.", "The remaining notes are on the crystal's structure and ground state.", "The magnetic order is undecided, since the lowest states are too close to rank with confidence. DFT often gives a metal weak moments that the real one lacks, so this one's may not be real."]}}